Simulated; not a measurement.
{"formula": "Mg2TeSe", "space_group": "I-42d", "property": "point defect", "of": {"defect": "Te vacancy"}, "method": {"name": "HSE06 supercell at one k-point, with the atoms held where r²SCAN+rVV10 left them after a search in PBEsol, and corrected for its size", "program": "VASP 6.6.1, with our DFT code for the band gap and the permittivities, and pydefect 0.10.1 for the correction", "known_error": "Seven anion vacancies' levels were 0.5 eV from measured ones on average."}, "notes": ["Charges from +2 to −4 were calculated, in a supercell of 48 atoms whose images lie 11.6 Å apart. There, at one mean-value k-point, away from Γ, VASP relaxed 19 defect structures with PBEsol, and then, with r²SCAN+rVV10, the best at each charge that the defect held. A relaxation stops, often at its first step in the second functional, once it is predicted to gain under 4 meV more in the first or 8 meV in the second, and that gain is counted. One that runs out of steps may have up to 50 meV left. The size correction (after Kumagai and Oba) uses a static permittivity of 7.0 to 7.1 by axis.", "The remaining notes are on the crystal's structure and ground state.", "The gap in r²SCAN+rVV10 is typically 20 to 30% too narrow, by our tests.", "With spin–orbit coupling a gap in r²SCAN+rVV10 is usually too narrow, so it needn't be nearer the real one than the gap without."], "caution": "Some of these results are doubtful; see the notes after them.", "values": {"host_band_gap_eV": 3.27, "stable_charges": [2, 0, -1], "transition_levels": [{"charges": "+2/0", "above_valence_band_eV": 1.81, "below_conduction_band_eV": 1.46}, {"charges": "0/-1", "above_valence_band_eV": 3.1, "below_conduction_band_eV": 0.17}]}, "structure": {"cell": {"a": 6.189, "c": 12.314}, "sites": [["Mg", "8d", 0.2773, 0.25, 0.125], ["Te", "4a", 0, 0, 0], ["Se", "4b", 0, 0, 0.5]], "relaxed_in": "r²SCAN+rVV10", "starting_structure": "a calculated one from the Alexandria database"}, "ground_state": {"method": "r²SCAN+rVV10", "program": "our DFT code", "energy_above_hull_meV_per_atom": 22, "magnetic_order": "none"}, "notes_on_the_results": {"notes": ["VASP then ran HSE06 on five of the defect's structures and on the perfect cell, with the atoms held. Those are the states that were stable in r²SCAN or might become so, and the hybrid hasn't tested any other charge. The valence-band top is the perfect cell's highest level, moved by r²SCAN's step from its k-point to the true top, and the gap of 3.3 eV is HSE06's by our DFT code. These values leave out spin–orbit coupling, which narrows the ground state's gap by 0.17 eV.", "As the Fermi level rises through the gap, the defect's charge goes from +2 to 0, then −1. (+2/0) lies 1.81 eV above the valence-band top and 1.46 eV below the conduction-band bottom. It takes more than one electron at once (negative U), and there the charge +1 lies 0.14 eV higher. (0/−1) lies 3.10 eV above the valence-band top and 0.17 eV below the conduction-band bottom.", "Counting from the valence-band top, the study from r²SCAN+rVV10's energies, in the same gap, has (+2/0) at 1.71 eV; (0/−1) at 3.06 eV.", "At a charge of +2, its 4 nearest Mg (at first 2.78 Å away) move about 0.6 Å outwards. At a charge of 0, its 4 nearest Mg (at first 2.78 Å away) move about 0.4 Å inwards. At a charge of −1, with one unpaired electron and 50% of the atoms' spin on four Mg, its 4 nearest Mg (at first 2.78 Å away) move about 0.5 Å inwards.", "HSE06 often makes so wide a gap too narrow, by a few tenths of an eV or, in the widest, by over 2 eV, so levels may lie further from one edge or both than is given, and one just inside the true gap may be missed.", "The remaining notes are on the crystal's structure and ground state.", "An estimate puts this formula's other structure higher. It rests on a stored DFT result in our DFT code's r²SCAN, shifted by a fit to the scale of our DFT code's r²SCAN+rVV10. Only the shift depends on a structure that a learned potential relaxed."]}, "run_times": {"this_property": ["Our DFT code, r²SCAN single point, 2 runs (8 atoms): 7 s (36 k-points) and 9 s (144 k-points) on 4 vCPUs (AMD EPYC).", "Our DFT code, r²SCAN single point with band energies, 3 runs (8 atoms): from 10 s (36 k-points, bands at 9 k-points) to 12 s (36 k-points, bands at 49 k-points) on 4 vCPUs (AMD EPYC), summing to 33 s.", "Our DFT code, HSE06 single point with band energies (8 atoms, 3×3×3 k-mesh, bands at 2 k-points): 22 s on 16 vCPUs (AMD EPYC).", "Our DFT code, r²SCAN DFPT Γ-point phonons, permittivity and Born charges with their ground state (8 atoms, 36 k-points, further k-points of its own for the field's response): 87 s on 4 vCPUs (AMD EPYC).", "pydefect, finite-size charge corrections, 26 runs: 2 to 3 s each on 4 vCPUs, summing to 56 s.", "Its runs, timed or not, include those on the perfect crystal, and the semilocal search for the defect's structures."]}}